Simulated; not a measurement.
{"formula": "FeNi5", "space_group": "C2/m", "property": "Bader charges", "method": {"name": "r²SCAN, with Bader's analysis of the density", "program": "our DFT code", "known_error": "In our tests on over 100 crystals, our DFT code's and VASP's mean charges of an element differed by 0.01 e in the median, and by about 0.3 e at most, in perchlorates, where our DFT code's match a calculation with all the electrons."}, "notes": ["A Bader charge is not an oxidation state: in a salt it's usually smaller, and in an alloy it also counts how the atoms share the space.", "Our own script averages the atoms' charges, and gives any maximum of the density on a bond between two like atoms of a non-metal or metalloid to those atoms.", "Electrons between the atoms, as in an electride, count as an atom's unless the density has a maximum there.", "The remaining notes are on the crystal's structure and ground state.", "r²SCAN puts the magnetic metals Cr, Fe and Co too low in energy beside many of their compounds, so one that has been made can seem unstable, most of all where that element is among its competing phases.", "r²SCAN can give a metal moments that are too large, or that the real one lacks, and can choose the wrong order."], "caution": "The crystal's structure or ground state is in some doubt; see the notes after the results.", "values": {"mean_charges_e": {"Fe": 0.43, "Ni": -0.09}, "mean_basin_volumes_Å3": {"Fe": 10.2, "Ni": 10.8}}, "structure": {"cell": {"a": 10.756, "b": 2.478, "c": 4.963, "beta": 103.4}, "sites": [["Fe", "2a", 0, 0, 0], ["Ni", "2c", 0, 0, 0.5], ["Ni", "4i", 0.3318, 0, 0.1668], ["Ni", "4i", 0.3347, 0, 0.6646]], "relaxed_in": "r²SCAN", "starting_structure": "a calculated one from the Alexandria database"}, "ground_state": {"method": "r²SCAN", "program": "our DFT code", "energy_above_hull_meV_per_atom": 41, "magnetic_order": "ferromagnetic"}, "notes_on_the_results": {"notes": ["The remaining notes are on the crystal's structure and ground state.", "Another structure of this formula, one from Alexandria in space group Cmmm, lies 38 meV per atom below the crystal."]}, "run_times": {"this_property": ["Our DFT code, r²SCAN single point with Bader charges (6 atoms, 1,440 k-points, spin-polarised): 35 s on 16 vCPUs (AMD EPYC)."]}}